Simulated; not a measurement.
{"what": "Modifying a surface, as before an etch: added HF, on a rearranged form of fluorinated α-Al₂O₃(1-102), with terminal F and bridging F", "coverage": "2 HF molecules in the cell, which is 1.6 per nm², or 2/5 for each (1×1) cell of the unreconstructed face", "series": "The coverage changes, through 1, 2, 4, 6 and 8 in the cell.", "method": "Plane-wave PAW DFT in our DFT code, with a smooth cutoff centred on 570 eV, a Γ-centred 2×2 mesh, a dipole correction, and Gaussian smearing of 0.02 eV, extrapolated to zero. Slabs and gases were relaxed in r²SCAN+rVV10. RPBE, rev-vdW-DF2 and HSE06 are single points on the r²SCAN+rVV10 structures and lattice, and of those only rev-vdW-DF2 has dispersion. The cell keeps the untreated lattice, so a modified layer can be strained. Energies have no zero-point, thermal or spin–orbit terms, and none is a barrier. Each slab's energy had a search for lower electronic states, spin-polarised ones included (a lighter one in HSE06). Each gas is the lowest of a few shapes, in each functional's own lowest spin, which needn't be the measured ground state.", "starting_surface": "Al₆₀F₄₀O₇₀, over 121.7 Å². The slab was cut from the bulk crystal, with 3 layers of five planes, of which the lowest is held. Some of the top layer's O were each exchanged for two F, at places that were sought with the learned potential PET-MAD and ranked in r²SCAN+rVV10. Its back has the same ending, which is held too. All that, and any count in its name, describes the surface as it was first made. A further search with nothing added, on learned potentials and then in DFT, found a rearranged form, which is the start here. Its energy against the first, in eV a cell, is -1.62 in r²SCAN+rVV10, -2.88 in RPBE and -1.61 in rev-vdW-DF2. Back bonds broken: 20 Al–O and 15 Al–F. New ones: none. Atoms other than H, N, O, S and halogens that lie over 1.2 Å from the first places that they best match: 5 Al (up to 1.4 Å). A real surface needn't have this form.", "search": "Basin hopping with short anneals, on the learned potentials PET-MAD-XS and PET-MAD-S (1.6), which have no spin, tried 3,724 structures, with the added atoms on the surface, in its bonds and beneath it. From the lowest, 200 more were tried on another learned potential. The lowest from a search that began on the surface as it was first made was a start and a candidate too. The lowest structures at a neighbouring coverage (after a further search) were also tried here, first on a learned potential. The structure shown was missed by this coverage's own search, and found by a further search from a neighbouring coverage's lowest. The surface's own atoms could move, but none was added or lost. A structure didn't count if a molecule had come off (but for a hydride that hydrogen bonds hold), if two like added atoms had bonded, if one lay among the held atoms, or if it stood over 6 Å above the starting top. DFT calculated 24 of them and relaxed 16, with PET-MAD-S choosing the optimiser's steps. The lowest in this cell needn't be the real surface's form, nor one that it can reach.", "known_errors": "This surface's values haven't been checked against measurements. On elemental metals, r²SCAN+rVV10 overbound 14 measured adatoms by a mean 12% of their bonds (0.41 eV), and RPBE erred by 5%. Against nine measured enthalpies of reactions among main-group gases, the bare electronic energies were off by a mean 2% (0.16 eV) in r²SCAN+rVV10, 8% in RPBE, 5% in rev-vdW-DF2 and 2% in HSE06. Against four of tungsten's fluorides, which also lack spin–orbit coupling, r²SCAN+rVV10 overbound by a mean 7% (0.9 eV). Removal energies haven't been checked against measurements, and aren't etch rates. They can jump by several eV between coverages, with how well the hole heals. Of about 1,600 whose remaining atoms another calculation also reached, a fifth were over 10% lower with the rest in its lowest known form. RPBE's removal energies can be far below the others'. In one test each on Si, TiN and HfO₂, relaxing the slabs in RPBE at its own volume raised them by 1, 5 and 19% (up to 0.65 eV), which closed under a fifth of that difference. A second search, twice as hard and from another seed, ended over 0.05 eV a cell above or below the first in 3 of 78 plain overlayers, and in 33 of 76 rebuilt layers. Those 33 differed by a median 3% of the mean reaction energy (0.04 eV), and four by over 10%. On the same structures and one k-point, VASP differed from our DFT code by a mean 0.7% in both 173 reaction energies (0.01 eV) and 100 removal energies (0.03 eV). Lower structures can still have been missed. A rebuilt layer's shift of levels depends on the structure that its search ended in, which all the methods share. In 76 such layers a second search moved it by a mean 22% (0.24 eV) in r²SCAN+rVV10, and by up to 2 eV, with a change of sign. It moved 78 plain overlayers' shifts by a mean 4%, and seven of those by 0.05 to 0.5 eV. ", "lowest_structure_in_r²SCAN+rVV10": "Back bonds broken in the cell: 19 (8 of them to the starting surface's bridging OH, NHₓ or F). Added atoms that lie beneath a neighbour, other than H on N, O or a halogen: 0. Atoms other than H, N, O, S and halogens that lie over 1.2 Å from the starting places that they best match: 10 Al (up to 3.7 Å; 2 lifted by over 1.5 Å, and at most 2.0). With so many moved, another matching of the atoms could give far fewer broken and new bonds. Still whole: 0 of the 2 HF. New bonds among the surface's own atoms: 21 Al–O and 9 Al–F. These changes count from the rearranged start. Of the back bonds of the surface as it was first made it breaks fewer (14), so some may only undo that rearrangement.", "reaction_energies_eV (negative is downhill)": [{"reaction": "HF(g) → HF(surface, split or whole)", "mean_from_the_starting_surface": {"r²SCAN+rVV10": -1.61, "RPBE": -0.84, "rev-vdW-DF2": -1.42, "HSE06": -1.24}, "methods_on_its_sign": "they agree"}], "taking_off_an_atom": {"about": "The energy to take one atom of the surface into the gas, alone or with ligands from within 5 Å. PET-MAD-S ranked up to 12 unlike atoms that have enough within that reach, mostly with only their own and the nearest others, and DFT relaxed what the easiest of those left behind. That had no further search, so each value is an upper bound on its reaction's energy in this cell. A lone atom was taken from a modified site. Bonds and moves are net changes, since a like atom can drop into the hole. Only these products were tried.", "from_this_surface": [{"leaves_as": "AlF₃(g)", "its_unpaired_electrons_in_r²SCAN+rVV10": 0, "energy_eV": {"r²SCAN+rVV10": 3.15, "RPBE": 2.02, "rev-vdW-DF2": 2.73, "HSE06": 2.6}, "methods_on_the_sign": "they agree", "bonds_cut": {"Al–F": 2}, "its_ligands": "It had 3 of its 3 ligands already.", "atoms_tried": 4, "largest_move_of_the_rest_Å": 0.2}, {"leaves_as": "H₂O(g)", "its_unpaired_electrons_in_r²SCAN+rVV10": 0, "energy_eV": {"r²SCAN+rVV10": 3.63, "RPBE": 2.42, "rev-vdW-DF2": 3.26, "HSE06": 3.15}, "methods_on_the_sign": "they agree", "bonds_cut": {"Al–O": 2, "O–H": 1}, "its_ligands": "It had 1 of its 2 ligands, and took 1 from other atoms.", "atoms_tried": 3, "largest_move_of_the_rest_Å": 0.31, "with_the_rest_in_its_lowest_known_form": {"about": "Another calculation reached a lower structure of the remaining atoms, as the surface with O replaced by 2 F (1 in the cell). Getting there from this one may take several hops, which weren't calculated.", "energy_eV": {"r²SCAN+rVV10": 1.37, "RPBE": 1.03, "rev-vdW-DF2": 1.26, "HSE06": 1.28}}}]}, "the_modified_layer": {"about": "All in r²SCAN+rVV10, as means over each group. For the surface's own atoms, two numbers are the values before and after the modification. Bonds are judged by distance. A back bond joins two of the starting surface's atoms, other than H and terminal groups, and counts as broken once it's 25% longer or another atom has gone into it. ICOHP (more negative for a stronger covalent bond, and not a bond energy) and the bond order ICOBI come from our DFT code's own, still provisional projection, and compare only between bonds of the same elements. Bader's charges are left out where their basins are in doubt. Löwdin's depend on the projection, and show only trends. The starting surface already has atoms like the added ones, so which count as added, here and in the structure, goes only by matching their places, and differs from the net change. That also counts any contact that has only slipped across our limit for a bond, with hardly a move.", "added_atoms": [{"atoms": "2 F, bonded to 1 Al", "height_over_those_Å": 1.16, "Bader_charge_e": -0.87, "Löwdin_charge_e": -0.53, "F–Al": {"length_Å": 1.629, "ICOHP_eV": -7.72, "ICOBI": 0.67}}, {"atoms": "2 H, bonded to 1 O", "height_over_those_Å": 0.56, "Bader_charge_e": 0.62, "Löwdin_charge_e": 0.41, "H–O": {"length_Å": 0.963, "ICOHP_eV": -9.42, "ICOBI": 0.78}}], "net_change_in_the_count_of_F_atoms, by_their_bonds_to_atoms_other_than_H": {"F with 2": -2, "F with 3": 4}, "lowest_and_highest_added_atom_over_the_starting_top_Å": [-2.24, 1.96], "mean_distance_to_the_nearest_like_added_atom_Å": {"F": 4.3, "H": 3.06}, "the_surface's_atoms": [{"atoms": "2 lifted Al, bonded to 1 F of the added atoms", "rise_Å": 1.96, "Bader_charge_e": [2.62, 2.62], "change_of_Löwdin_charge_e": 0.17, "back_bonds_an_atom": {"before": 4.5, "kept": 2.5, "broken": 2.0}, "kept_back_bonds": {"to": "F", "length_Å": [1.801, 1.741], "ICOHP_eV": [-5.3, -5.76], "ICOBI": [0.402, 0.449]}}, {"atoms": "2 O, bonded to 1 H of the added atoms", "rise_Å": -0.47, "Bader_charge_e": [-1.71, -1.48], "change_of_Löwdin_charge_e": 0.13, "back_bonds_an_atom": {"before": 3.0, "kept": 1.0, "broken": 2.0, "new": {"Al": 1.0}}, "kept_back_bonds": {"to": "Al", "length_Å": [1.739, 1.814], "ICOHP_eV": [-6.64, -5.95], "ICOBI": [0.6, 0.498]}}], "broken_back_bonds_in_the_cell": 19}, "levels_eV": {"about": "The edges are the highest filled and lowest empty levels on the mesh, from the vacuum over the top face. The whole slab's are often states of its untreated back, so the upper half's take only levels with a third or more of their weight above about the starting slab's middle, and can jump by 1 eV or more as a level crosses that share. They are a thin slab's, which may be surface states, and aren't the bulk's ionisation energy or electron affinity.", "edges": {"r²SCAN+rVV10": {"before": {"whole_slab": [-7.8, -2.03], "upper_half": [-8.48, -2.03]}, "after": {"whole_slab": [-8.47, -2.61], "upper_half": [-8.84, -2.61]}}, "HSE06": {"before": {"whole_slab": [-8.93, -1.86], "upper_half": [-9.41, -1.86]}, "after": {"whole_slab": [-9.61, -2.48], "upper_half": [-9.78, -2.48]}}}, "rise_of_the_vacuum_level_over_the_held_atoms'_potential": {"r²SCAN+rVV10": 0.67, "RPBE": 0.67, "rev-vdW-DF2": 0.65, "HSE06": 0.68}}, "other_structures": {"others_that_r²SCAN+rVV10_relaxed_to_within_0.01_to_0.2_eV_a_cell": 1, "some_with_other_sites_or_bonds (which needn't be the next lowest)": [{"r²SCAN+rVV10_energy_above_this_one_eV_a_cell": 0.56, "added_atoms": "2 H bonded to 2 F; 1 F bonded to 1 Al; 1 F bonded to 2 Al. Broken bonds of the surface's own: 13. New ones: 25."}, {"r²SCAN+rVV10_energy_above_this_one_eV_a_cell": 0.61, "added_atoms": "1 F bonded to 1 Al; 1 F bonded to 2 Al; 1 H bonded to 1 F; 1 H bonded to 2 F. Broken bonds of the surface's own: 13. New ones: 26."}, {"r²SCAN+rVV10_energy_above_this_one_eV_a_cell": 1.77, "added_atoms": "2 F bonded to 1 Al and 1 H; 2 H bonded to 1 F. Broken bonds of the surface's own: 0."}]}, "structure": {"about": "Relaxed in r²SCAN+rVV10, in Cartesian Å, and without its 100 deepest atoms.", "cell": [[10.798, 0.0, 0.0], [0.674, 11.272, 0.0], [0.0, 0.0, 31.0]], "added": ["F 1.08 3.21 16.08", "F 5.32 3.93 16.06", "H 9.18 7.59 11.98", "H 8.72 10.61 11.89"], "others": ["F 2.23 10.46 15.46", "F 8.08 3.84 15.22", "F 10.56 5.62 15.19", "Al 0.48 4.18 14.92", "Al 6.47 3.89 14.91", "Al 2.86 10.05 14.02", "F 1.84 4.56 13.81", "F 6.13 2.56 13.81", "F 6.12 5.21 13.79", "F 10.40 3.18 13.78", "F 3.29 0.42 13.78", "F 2.11 8.36 13.76", "F 4.38 9.23 13.70", "F 4.04 4.32 12.49", "F 2.30 10.75 12.47", "F 10.93 6.55 12.47", "F 8.26 2.03 12.46", "F 4.63 6.89 12.46", "F 2.18 2.36 12.45", "F 6.29 0.30 12.43", "F 8.74 4.55 12.41", "F 6.48 8.66 12.40", "F 11.13 9.07 12.37", "Al 1.48 7.74 12.14", "Al 3.31 0.92 12.09", "Al 6.47 2.09 12.09", "Al 2.26 4.42 12.08", "Al 9.86 3.24 12.06", "Al 5.71 5.48 12.06", "Al 4.80 8.88 11.98", "O 2.32 6.14 11.55", "O 4.69 1.91 11.53", "O 0.55 4.15 11.47", "O 6.35 3.83 11.47", "O 4.70 10.61 11.45", "O 10.54 1.70 11.44", "O 3.00 8.58 11.41", "O 9.50 10.84 11.37", "O 8.91 8.28 11.37", "O 7.07 6.30 11.37", "Al 7.20 8.03 10.76", "Al 10.32 9.29 10.74", "Al 7.95 4.80 10.72", "Al 8.90 1.21 10.69", "Al 11.07 5.85 10.68", "Al 6.28 11.27 10.67", "Al 1.20 2.32 10.65", "Al 4.58 3.50 10.63", "Al 2.67 10.24 10.61", "Al 3.69 6.90 10.60", "O 2.34 0.87 10.43", "O 2.74 3.59 10.40", "O 6.96 1.36 10.37", "O 4.73 5.39 10.36", "O 0.64 7.68 10.35", "O 8.93 3.20 10.35", "O 5.18 8.08 10.34", "O 7.17 9.83 10.24", "O 9.39 5.80 10.21", "O 0.98 10.31 10.21", "O 4.87 0.55 9.04", "O 1.10 5.49 9.02", "O 3.52 10.00 9.00", "O 0.67 2.81 8.99", "O 5.27 3.22 8.99", "O 9.46 0.99 8.97", "O 7.27 5.04 8.97", "O 3.09 7.31 8.96", "O 9.71 9.55 8.96", "O 7.70 7.72 8.96"]}, "run_times": ["r²SCAN+rVV10 relaxation of the starting surface in our DFT code, with other functionals' single points, 2 runs (170 atoms): 555 to 664 s each on 16 vCPUs (AMD EPYC).", "r²SCAN+rVV10 relaxations of a gas in our DFT code, with other functionals' single points, 3 runs (2 to 4 atoms): 85 to 1,851 s each on 8 vCPUs (AMD EPYC).", "relaxations with the treatment undone, on the learned potential PET-MAD-S (1.6): 60 s on 16 vCPUs (AMD EPYC 9755).", "HSE06 single points in our DFT code, from r²SCAN+rVV10's states, 2 runs (170 to 174 atoms): 44 to 113 s each on one H100.", "basin hopping on the learned potentials PET-MAD-XS and PET-MAD-S (1.6), 5 runs (174 atoms): 3,213 to 4,299 s each on 16 vCPUs (AMD EPYC, Intel Xeon).", "random changes to structures, with no calculation: 16 s on 4 vCPUs (Intel Xeon).", "relaxations with a learned potential, and not DFT, 3 runs (174 atoms): 3 to 41 s each on one shared H100.", "r²SCAN+rVV10 relaxations of a coverage's candidates in our DFT code, with other functionals' single points, 2 runs (174 atoms): 1,764 to 3,219 s each on 16 vCPUs (AMD EPYC, Intel Xeon).", "r²SCAN+rVV10 relaxations of the surfaces that products leave behind, in our DFT code, with other functionals' single points (170 atoms): 1,862 s on 16 vCPUs (Intel Xeon)."]}